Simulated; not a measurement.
{"formula": "ScRhCuSn", "space_group": "F-43m", "property": "plasma frequency and Fermi velocity", "method": {"name": "r²SCAN", "program": "The DFT code and BoltzTraP2 26.3.1", "known_error": "In our tests on 28 metals, its plasma frequencies missed the measured ones by 13% in the median and were mostly too high, most of all in the magnets Fe and FeSn, at 1.7 and 2.6 times the measured."}, "notes": ["BoltzTraP2 interpolated the bands from 120 irreducible k-points. The sums over the Fermi surface are at 300 K, without spin–orbit coupling. The plasma frequency is Drude's, unscreened. All electrons are taken to have one mean free path λ, which isn't calculated. Correlations that make electrons heavier are left out."], "values": {"plasma_frequency_eV": 4.59, "rms_fermi_velocity_1e5_m_per_s": 5.23, "resistivity_times_mean_free_path_1e-16_ohm_m2": 12.6}, "structure": {"cell": {"a": 6.4}, "sites": [["Sc", "4a", 0, 0, 0], ["Rh", "4c", 0.25, 0.25, 0.25], ["Cu", "4d", 0.75, 0.75, 0.75], ["Sn", "4b", 0.5, 0.5, 0.5]], "relaxed_in": "r²SCAN", "starting_structure": "a calculated one from the Open Quantum Materials Database"}, "ground_state": {"method": "r²SCAN", "program": "dft", "energy_above_hull_meV_per_atom": 103, "magnetic_order": "none"}, "notes_on_the_results": {"notes": ["On their own k-mesh, these sums have 0.48 states per eV and atom at the Fermi level."]}, "run_times": {"this_property": ["r²SCAN single point with band energies, 3 runs (4 atoms, 9×9×9 k-mesh): from 4 s (bands at 47 k-points) to 22 s (bands at 320 k-points) on 4 vCPUs (AMD EPYC), summing to 31 s.", "BoltzTraP2, band interpolation and Boltzmann transport, 2 runs (4 atoms, 4 bands): 7 s (120 irreducible k-points) and 8 s (47 irreducible k-points) on 4 vCPUs (AMD EPYC).", "Together these used 3.1 vCPU-minutes."]}}